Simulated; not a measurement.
{"formula": "CaCoRuP2", "space_group": "I-4m2", "property": "Bader charges", "method": {"name": "r²SCAN, with Bader's analysis of the density", "program": "our DFT code", "known_error": "In our tests on over 100 crystals, our DFT code's and VASP's mean charges of an element differed by 0.01 e in the median, and by about 0.3 e at most, in perchlorates, where our DFT code's match a calculation with all the electrons."}, "notes": ["A Bader charge is not an oxidation state: in a salt it's usually smaller, and in an alloy it also counts how the atoms share the space.", "Our own script averages the atoms' charges, and gives any maximum of the density on a bond between two like atoms of a non-metal or metalloid to those atoms.", "Electrons between the atoms, as in an electride, count as an atom's unless the density has a maximum there.", "The remaining notes are on the crystal's structure and ground state.", "r²SCAN puts the magnetic metals Cr, Fe and Co too low in energy beside many of their compounds, so one that has been made can seem unstable, most of all where that element is among its competing phases."], "structure": {"cell": {"a": 3.828, "c": 10.902}, "sites": [["Ca", "2a", 0, 0, 0], ["Co", "2c", 0, 0.5, 0.25], ["Ru", "2d", 0, 0.5, 0.75], ["P", "4e", 0, 0, 0.36]], "relaxed_in": "r²SCAN", "starting_structure": "a calculated one from the Open Quantum Materials Database"}, "values": {"mean_charges_e": {"Ca": 1.44, "Co": 0.11, "Ru": -0.21, "P": -0.67}, "mean_basin_volumes_Å3": {"Ca": 13.3, "Co": 11.9, "Ru": 16.5, "P": 19.1}}, "ground_state": {"method": "r²SCAN", "program": "our DFT code", "energy_above_hull_meV_per_atom": 39, "magnetic_order": "none"}, "run_times": {"this_property": ["Our DFT code, r²SCAN single point with Bader charges (5 atoms, 1,125 k-points): 21 s on 4 vCPUs (AMD EPYC)."]}}